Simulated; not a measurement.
{"formula": "Li8GdO6", "space_group": "R-3", "property": "relaxed structure and formation energy", "method": {"name": "r²SCAN", "program": "dft", "known_error": "On oxides and halides in our tests, it missed measured formation enthalpies by 0.07 eV per atom and volumes by 1% on average. Its competing phases and elements may have used any of our builds. Put on one zero, their energies agreed within 0.13 meV per atom in nine of ten, but about one magnetic run in fifty ended in another state."}, "notes": ["A learned potential took the relaxation's first steps, and DFT finished it. No distortion of lower symmetry was looked for, except any that an order of spins or orbitals brings, so the crystal may be unstable against one.", "The hull is built from a list of measured and predicted phases of these elements, in the same method. Most of those were relaxed by a learned potential and then loosely by DFT, which in a few left the potential's cell as it was.", "The states at the Fermi level are averaged over about 0.1 eV.", "A label such as Li1 counts that element's sites, in the structure's order.", "The formation energy is relative to bcc Li, ferromagnetic hcp Gd and O₂ molecules.", "Our list of phases has no other structure of this formula, so none was compared.", "Without a U, r²SCAN can turn an insulating oxide or halide with moments into a metal.", "r²SCAN can choose the wrong magnetic order in a metal."], "structure": {"cell": {"a": 5.567, "c": 16.035}, "sites": [["Li", "6c", 0, 0, 0.3566], ["Li", "18f", 0.0163, 0.3112, 0.2101], ["Gd", "3a", 0, 0, 0], ["O", "18f", 0.0041, 0.3553, 0.753]], "relaxed_in": "r²SCAN", "before_relaxation": {"source": "a guess, made by putting other elements into another crystal's structure, and relaxing or resizing it with learned potentials", "space_group": "R-3", "cell": {"a": 5.547, "c": 15.972}, "sites": [["Li", "6c", 0, 0, 0.3561], ["Li", "18f", 0.0164, 0.3104, 0.2104], ["Gd", "3a", 0, 0, 0], ["O", "18f", 0.0042, 0.3558, 0.7528]]}}, "values": {"formation_energy_eV_per_atom": -2.139, "energy_above_hull_meV_per_atom": 72, "cohesive_energy_eV_per_atom": 4.38, "band_gap_eV": 0.0, "states_at_fermi_level_per_eV_per_atom": 0.5, "unenhanced_sommerfeld_coefficient_mJ_per_K2_per_mol_of_atoms": 1.18, "density_g_per_cm3": 3.57, "volume_Å3_per_atom": 9.56, "magnetic_order": "ferromagnetic", "kind_of_order_is_decided_in_this_method": true, "net_moment_μB_per_formula_unit": 6.0, "dimensions_of_bonding": 3, "is_polar": false, "nearest_neighbours_Å": {"Li–O": 1.88, "Gd–O": 2.26}, "neighbours": {"Li1": "6 O (3 at 2.08 and 3 at 2.64 Å) and 3 Li at 2.47 Å [LiO₆ octahedron, uneven bonds, angles 80 to 98°]", "Li2": "4 O (1 at 1.88, 2 at 1.99 and 1 at 2.00 Å) [LiO₄ tetrahedron, angles 101 to 123°]", "Gd": "6 O at 2.26 Å [GdO₆ octahedron, angles 86 to 94°]", "O": "6 Li (5 at 1.88 to 2.08 and 1 at 2.64 Å) and 1 Gd at 2.26 Å"}, "shortest_distances_of_other_pairs_Å": {"Li–Li": 2.32, "Li–Gd": 2.82}, "lowest_mixture_of_other_formulas": [{"formula": "Li2O", "space_group": "Fm-3m", "share_of_atoms": 0.6, "formation_energy_eV_per_atom": -1.982, "structure_is_from": "the Materials Project"}, {"formula": "LiGdO2", "space_group": "Pnma", "share_of_atoms": 0.267, "formation_energy_eV_per_atom": -3.07, "structure_is_from": "the Materials Project"}, {"formula": "Li2O2", "space_group": "P6_3/mmc", "share_of_atoms": 0.133, "formation_energy_eV_per_atom": -1.528, "structure_is_from": "the Materials Project"}], "energy_above_that_mixture_meV_per_atom": 72}, "notes_on_the_results": {"notes": ["Through its 6 O, Li1 shares edges with 9 Li and 3 Gd, and corners with 12 Li (Li–O–Li 121 to 164°). Through its 4 O, Li2 shares edges with 5 Li and 1 Gd, and corners with 10 Li (Li–O–Li 98 to 164°) and 2 Gd. Through its 6 O, Gd shares edges with 12 Li, and corners with 12 Li.", "The relaxed crystal is itself among the listed phases, one built by analogy with a form of Li₈CeO₆.", "Its Fermi level lies about 0.2 eV below a gap of about 4.5 eV, with 1 hole between them for every 15 atoms."]}, "run_times": {"relaxation_and_ground_state": ["The learned potential PET-OMat, first guess at the structure, which DFT may not use (15 atoms): 7 s on 4 vCPUs (AMD EPYC).", "r²SCAN single point, 2 runs (15 atoms, spin-polarised): 10 s (98 k-points, light settings) and 11 s (4×4×4 k-mesh) on 4 vCPUs (Intel Xeon).", "r²SCAN single point, 15 runs (spin-polarised): from 5 s (15 atoms, 245 k-points, light settings) to 3.0 min (60 atoms, 256 k-points) on 16 vCPUs, summing to 7.2 min.", "r²SCAN relaxation, 3 runs (spin-polarised): from 21 s (15 atoms, 320 k-points, 6 steps) to 1.7 min (60 atoms, 72 k-points, 7 steps) on 16 vCPUs (Intel Xeon), summing to 3.5 min.", "r²SCAN single point with band energies, 2 runs (15 atoms, 1,024 k-points, spin-polarised): 30 s (bands at 23 k-points) and 46 s (bands at 270 k-points) on 16 vCPUs (Intel Xeon).", "Together these used 3.2 vCPU-hours."]}}